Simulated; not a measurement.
{"formula": "ZrTa4Mn5", "space_group": "P4/mmm", "property": "electric field gradients and quadrupole couplings", "method": {"name": "r²SCAN", "program": "dft", "known_error": "In our tests on 74 crystals, 83 quadrupole couplings of various elements lay typically 10% from the measured ones, and within 25% four times in five, though small ones can be far off."}, "notes": ["The gradients are for atoms at rest. Vzz is the tensor's principal value of largest size. A coupling is the size of eQVzz/h, for the isotope's tabulated quadrupole moment Q (Stone, IAEA, INDC(NDS)-0833, 2021). A site's number counts its element's sites in the structure's order.", "Spin–orbit coupling is left out, which can move the gradients at and beside Ta. In our tests it moved some heavy elements' by next to nothing, and Bi's in Bi₂Se₃ by over half."], "caution": "Some of these results are doubtful; see the notes after them.", "values": {"sites": {"Zr": {"Vzz_1e21_V_per_m2": -3.78, "asymmetry": 0.0, "isotope": "91Zr", "quadrupole_coupling_size_MHz": 16.1, "highest_NQR_line_MHz": 4.83}, "Ta1": {"Vzz_1e21_V_per_m2": 1.29, "asymmetry": 0.0, "isotope": "181Ta", "quadrupole_coupling_size_MHz": 99.1, "highest_NQR_line_MHz": 21.2}, "Ta2": {"Vzz_1e21_V_per_m2": 1.04, "asymmetry": 0.0, "isotope": "181Ta", "quadrupole_coupling_size_MHz": 80.0, "highest_NQR_line_MHz": 17.1}, "Mn1": {"Vzz_1e21_V_per_m2": -0.63, "asymmetry": 0.0, "Vzz_axis": "along c", "isotope": "55Mn", "quadrupole_coupling_size_MHz": 5.06, "highest_NQR_line_MHz": 1.52}, "Mn2": {"Vzz_1e21_V_per_m2": 1.61, "asymmetry": 0.0, "Vzz_axis": "along c", "isotope": "55Mn", "quadrupole_coupling_size_MHz": 12.9, "highest_NQR_line_MHz": 3.86}, "Mn3": {"Vzz_1e21_V_per_m2": -0.81, "asymmetry": 0.0, "Vzz_axis": "along c", "isotope": "55Mn", "quadrupole_coupling_size_MHz": 6.46, "highest_NQR_line_MHz": 1.94}}}, "structure": {"cell": {"a": 3.064, "c": 15.395}, "sites": [["Zr", "1a", 0, 0, 0], ["Ta", "2g", 0, 0, 0.203], ["Ta", "2g", 0, 0, 0.4011], ["Mn", "1d", 0.5, 0.5, 0.5], ["Mn", "2h", 0.5, 0.5, 0.1091], ["Mn", "2h", 0.5, 0.5, 0.3041]], "relaxed_in": "r²SCAN", "starting_structure": "a calculated one from the Alexandria database"}, "ground_state": {"method": "r²SCAN", "program": "dft", "energy_above_hull_meV_per_atom": 60, "magnetic_order": "none"}, "notes_on_the_results": {"notes": ["By Löwdin's projections, Mn1's d orbitals hold 5.98 electrons, and dxy + dx²−y² − (dxz + dyz)/2 − dz² is 0.00, with z along the axis of Vzz; Mn2's d orbitals hold 6.02 electrons, and dxy + dx²−y² − (dxz + dyz)/2 − dz² is +0.02, with z along the axis of Vzz; Mn3's d orbitals hold 5.99 electrons, and dxy + dx²−y² − (dxz + dyz)/2 − dz² is −0.01, with z along the axis of Vzz. These counts move charge from anions to cations, so they compare only between sites with like neighbours, and to about 0.03 electron. A positive imbalance makes Vzz more positive, but uneven p orbitals, which aren't counted, often outweigh it.", "At Zr, Ta1 and Ta2, a coarser mesh of k-points may change the gradient by up to a quarter, or by 0.04 × 10²¹ V/m² where it is small."]}, "run_times": {"this_property": ["r²SCAN single point with electric field gradients (10 atoms, 2,888 k-points): 20 s on 16 vCPUs (AMD EPYC).", "r²SCAN single point with electric field gradients (10 atoms, 1,350 k-points): 48 s on 4 vCPUs (AMD EPYC).", "r²SCAN single point (10 atoms, 676 k-points): 31 s on 4 vCPUs (AMD EPYC).", "Together these used 11 vCPU-minutes."]}}